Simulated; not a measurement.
{"series": "Pt adatoms on faces of Mo", "what_changes": "the face", "about": "These values are gathered from the members' own records, and the series may have further members that aren't given here. A pair of members is compared in the methods that have both. The methods disagree on it if two put it in opposite orders, each by more than any stated margin, and it's otherwise too close to tell if one is within that margin. Signs are counted likewise. A percentage is null where the mean size is within the margin. Agreement between methods doesn't show that they're right.", "quantities": [{"quantity": "barrier for hopping, in the easiest direction, in eV", "methods_and_checks": ["Plane-wave PAW in the DFT code. Sites and paths were searched on a learned potential that was corrected to each member's first method, and were converged in every semilocal one, while any hybrid's values are single points. A barrier for hopping is the highest saddle on the lowest route that was found from the adatom's lowest site to a copy of it, less that site's energy. On flat faces, mostly of metals, r²SCAN+rVV10's barriers have a median error of 26% against 87 measurements, which misses our mark of 20%."], "members": [{"member": "Mo(100)", "note": "Its own record lists a doubt.", "PBEsol": 1.044, "r²SCAN+rVV10": 0.946, "RPBE": 0.695}, {"member": "Mo(110)", "r²SCAN+rVV10": 0.583, "PBEsol": 0.586, "RPBE": 0.5}, {"member": "Mo(211)", "note": "Its own record lists a doubt.", "r²SCAN+rVV10": 0.42, "PBEsol": 0.398, "RPBE": 0.326}], "agreement": {"margin": 0.02, "all methods": {"on_each_member's_sign": {"agree": 3, "disagree": 0}, "on_each_pair's_order": {"agree": 3, "disagree": 0}}, "r²SCAN+rVV10 against PBEsol": {"on_each_member's_sign": {"agree": 3, "disagree": 0}, "on_each_pair's_order": {"agree": 3, "disagree": 0}, "mean_difference": -0.0263, "mean_absolute_difference_as_percent_of_the_mean_size": 6.1, "mean_absolute_difference_in_changes_between_members_as_percent_of_their_mean_size": 18.6}, "RPBE against PBEsol": {"on_each_member's_sign": {"agree": 3, "disagree": 0}, "on_each_pair's_order": {"agree": 3, "disagree": 0}, "mean_difference": -0.169, "mean_absolute_difference_as_percent_of_the_mean_size": 25.0, "mean_absolute_difference_in_changes_between_members_as_percent_of_their_mean_size": 42.9}}}, {"quantity": "barrier for hopping, in any other direction, in eV", "methods_and_checks": ["Plane-wave PAW in the DFT code. Sites and paths were searched on a learned potential that was corrected to each member's first method, and were converged in every semilocal one, while any hybrid's values are single points. A barrier for hopping is the highest saddle on the lowest route that was found from the adatom's lowest site to a copy of it, less that site's energy. On flat faces, mostly of metals, r²SCAN+rVV10's barriers have a median error of 26% against 87 measurements, which misses our mark of 20%."], "members": [{"member": "Mo(100)", "note": "Its own record lists a doubt.", "PBEsol": 1.088, "r²SCAN+rVV10": 1.104, "RPBE": 0.727}, {"member": "Mo(211)", "note": "Its own record lists a doubt.", "r²SCAN+rVV10": 1.218, "PBEsol": 1.286, "RPBE": 0.915}], "agreement": {"margin": 0.02, "all methods": {"on_each_member's_sign": {"agree": 2, "disagree": 0}, "on_each_pair's_order": {"agree": 1, "disagree": 0}}, "r²SCAN+rVV10 against PBEsol": {"on_each_member's_sign": {"agree": 2, "disagree": 0}, "on_each_pair's_order": {"agree": 1, "disagree": 0}, "mean_difference": -0.026, "mean_absolute_difference_as_percent_of_the_mean_size": 3.5, "mean_absolute_difference_in_changes_between_members_as_percent_of_their_mean_size": 42.4}, "RPBE against PBEsol": {"on_each_member's_sign": {"agree": 2, "disagree": 0}, "on_each_pair's_order": {"agree": 1, "disagree": 0}, "mean_difference": -0.366, "mean_absolute_difference_as_percent_of_the_mean_size": 30.8, "mean_absolute_difference_in_changes_between_members_as_percent_of_their_mean_size": 5.1}}}, {"quantity": "barrier for exchange with a surface atom, in eV", "methods_and_checks": ["Plane-wave PAW in the DFT code. Sites and paths were searched on a learned potential that was corrected to each member's first method, and were converged in every semilocal one, while any hybrid's values are single points. In an exchange the adatom takes a surface atom's place, and that atom becomes the adatom. On flat faces, mostly of metals, r²SCAN+rVV10's barriers have a median error of 26% against 87 measurements, which misses our mark of 20%."], "members": [{"member": "Mo(100)", "note": "Its own record lists a doubt.", "PBEsol": 0.919, "r²SCAN+rVV10": 1.099, "RPBE": 0.955}, {"member": "Mo(211)", "note": "Its own record lists a doubt.", "r²SCAN+rVV10": 1.483, "PBEsol": 1.452, "RPBE": 1.36}], "agreement": {"margin": 0.02, "all methods": {"on_each_member's_sign": {"agree": 2, "disagree": 0}, "on_each_pair's_order": {"agree": 1, "disagree": 0}}, "r²SCAN+rVV10 against PBEsol": {"on_each_member's_sign": {"agree": 2, "disagree": 0}, "on_each_pair's_order": {"agree": 1, "disagree": 0}, "mean_difference": 0.106, "mean_absolute_difference_as_percent_of_the_mean_size": 8.9, "mean_absolute_difference_in_changes_between_members_as_percent_of_their_mean_size": 28.0}, "RPBE against PBEsol": {"on_each_member's_sign": {"agree": 2, "disagree": 0}, "on_each_pair's_order": {"agree": 1, "disagree": 0}, "mean_difference": -0.028, "mean_absolute_difference_as_percent_of_the_mean_size": 5.4, "mean_absolute_difference_in_changes_between_members_as_percent_of_their_mean_size": 24.0}}}, {"quantity": "adsorption energy, in eV", "methods_and_checks": ["Plane-wave PAW in the DFT code. Sites and paths were searched on a learned potential that was corrected to each member's first method, and were converged in every semilocal one, while any hybrid's values are single points. An adsorption energy is from the clean slab and the free atom, and is negative where the atom binds. Against 26 measured adsorption energies of metal atoms, nearly all on metals, r²SCAN+rVV10's median error is 26% (0.53 eV; always guessing the measured median gives 15%), and it binds too strongly in 21. That misses our mark of 10%."], "members": [{"member": "Mo(100)", "note": "Its own record lists a doubt.", "PBEsol": -7.34, "r²SCAN+rVV10": -7.024, "RPBE": -5.917}, {"member": "Mo(110)", "r²SCAN+rVV10": -6.681, "PBEsol": -6.913, "RPBE": -5.699}, {"member": "Mo(211)", "note": "Its own record lists a doubt.", "r²SCAN+rVV10": -6.984, "PBEsol": -7.271, "RPBE": -5.903}], "agreement": {"margin": 0.02, "all methods": {"on_each_member's_sign": {"agree": 3, "disagree": 0}, "on_each_pair's_order": {"agree": 2, "disagree": 0, "too_close_to_tell": 1}}, "r²SCAN+rVV10 against PBEsol": {"on_each_member's_sign": {"agree": 3, "disagree": 0}, "on_each_pair's_order": {"agree": 3, "disagree": 0}, "mean_difference": 0.278, "mean_absolute_difference_as_percent_of_the_mean_size": 3.9, "mean_absolute_difference_in_changes_between_members_as_percent_of_their_mean_size": 19.7}, "RPBE against PBEsol": {"on_each_member's_sign": {"agree": 3, "disagree": 0}, "on_each_pair's_order": {"agree": 2, "disagree": 0, "too_close_to_tell": 1}, "mean_difference": 1.34, "mean_absolute_difference_as_percent_of_the_mean_size": 18.6, "mean_absolute_difference_in_changes_between_members_as_percent_of_their_mean_size": 48.9}}}]}